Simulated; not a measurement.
{"formula": "Cs2KTl2Br7", "space_group": "I4/mmm", "property": "relaxed structure and formation energy", "method": {"name": "r²SCAN+rVV10", "program": "our DFT code"}, "notes": ["A learned potential took the relaxation's first steps, and DFT finished it. No distortion of lower symmetry was looked for, except any that an order of spins or orbitals brings, so the crystal may be unstable against one.", "The values with spin–orbit coupling rest on a further run, with no atom moved. All the others leave it out. In our tests on six compounds, our DFT code and VASP differed by 0.01 eV per atom on average in the coupling's effect on the formation energy.", "The hull is built from a list of measured and predicted phases of these elements, in the same method. Most of those were relaxed by a learned potential and then loosely by DFT, which in a few left the potential's cell as it was.", "Without spin–orbit coupling, which lowers free atoms of Tl, Pb, Bi and Po, the cohesive energy is too high.", "The states at the Fermi level are averaged over about 0.1 eV.", "A label such as Br1 counts that element's sites, in the structure's order.", "The formation energy is relative to bcc Cs, bcc K, hcp Tl and solid Br₂.", "Our list of phases has no other structure of this formula, so none was compared."], "caution": "Some of these results are doubtful; see the notes after them.", "values": {"formation_energy_eV_per_atom": -1.339, "energy_above_hull_meV_per_atom": 76, "cohesive_energy_eV_per_atom": 2.8, "band_gap_eV": 0.0, "states_at_fermi_level_per_eV_per_atom": 0.19, "unenhanced_sommerfeld_coefficient_mJ_per_K2_per_mol_of_atoms": 0.44, "density_g_per_cm3": 4.49, "volume_Å3_per_atom": 39.27, "magnetic_order": "none", "formation_energy_with_spin_orbit_eV_per_atom": -1.321, "band_gap_with_spin_orbit_eV": 0.0, "states_at_fermi_level_with_spin_orbit_per_eV_per_atom": 0.19, "dimensions_of_bonding": 3, "is_polar": false, "nearest_neighbours_Å": {"Tl–Br": 2.84, "Cs–Br": 3.55, "K–Br": 3.95}, "neighbours": {"Cs": "9 Br (1 at 3.55, 4 at 3.79 and 4 at 4.05 Å)", "K": "12 Br (8 at 3.95 and 4 at 4.01 Å) [KBr₁₂ cuboctahedron]", "Tl": "6 Br (4 at 2.84, 1 at 2.91 and 1 at 2.93 Å) [TlBr₆ octahedron, angles 86 to 94°]", "Br1": "2 Tl at 2.93 Å (180° apart) and 4 K at 4.01 Å", "Br2": "1 Tl at 2.91 Å and 5 Cs (1 at 3.55 and 4 at 4.05 Å)", "Br3": "2 Tl at 2.84 Å (173° apart), 2 Cs at 3.79 Å and 2 K at 3.95 Å"}, "lowest_mixture_of_other_formulas": [{"formula": "Cs11Tl6Br29", "space_group": "C2", "share_of_atoms": 0.639, "formation_energy_eV_per_atom": -1.36, "structure_is_by_analogy": true}, {"formula": "KBr", "space_group": "Fm-3m", "share_of_atoms": 0.167, "formation_energy_eV_per_atom": -1.979, "structure_is_from": "the Materials Project"}, {"formula": "TlBr", "space_group": "Pm-3m", "share_of_atoms": 0.167, "formation_energy_eV_per_atom": -0.954, "structure_is_from": "the Materials Project"}, {"formula": "CsBr", "space_group": "Pm-3m", "share_of_atoms": 0.028, "formation_energy_eV_per_atom": -2.06, "structure_is_from": "the Materials Project"}], "energy_above_that_mixture_meV_per_atom": 76}, "structure": {"cell": {"a": 5.672, "c": 29.295}, "sites": [["Cs", "4e", 0, 0, 0.1797], ["K", "2a", 0, 0, 0], ["Tl", "4e", 0, 0, 0.4], ["Br", "2b", 0, 0, 0.5], ["Br", "4e", 0, 0, 0.3007], ["Br", "8g", 0, 0.5, 0.094]], "relaxed_in": "r²SCAN+rVV10", "before_relaxation": {"source": "a calculated one from the Alexandria database", "space_group": "I4/mmm", "cell": {"a": 5.815, "c": 29.836}, "sites": [["Cs", "4e", 0, 0, 0.1803], ["K", "2a", 0, 0, 0], ["Tl", "4e", 0, 0, 0.4003], ["Br", "2b", 0, 0, 0.5], ["Br", "4e", 0, 0, 0.3016], ["Br", "8g", 0, 0.5, 0.0948]]}}, "notes_on_the_results": {"notes": ["Through its 6 Br, Tl shares corners with 5 Tl (Tl–Br–Tl 173 to 180°). That count leaves out Cs and K.", "No moments survive from a start with parallel spins.", "In our runs, under 1% of the halogen-rich crystals that began from a measured structure were metals without moments. So the real crystal may distort, split its valences or take moments, and have a gap, though HSE06 seldom opened one in such a metal's own structure."], "on_the_method": {"known_error": "On compounds with a large volume per atom in our tests, it missed measured formation enthalpies by 0.06 eV per atom and volumes by 1.7% on average. Its competing phases and elements may have used any of our builds. Put on one zero, their energies agreed within 0.13 meV per atom in nine of ten, but about one magnetic run in fifty ended in another state."}}, "run_times": {"relaxation_and_ground_state": ["The learned potential PET-MAD, first guess at the structure, which DFT may not use (12 atoms): 24 s on 4 vCPUs (Intel Xeon).", "Our DFT code, r²SCAN+rVV10 single point, 3 runs (12 atoms): from 14 s (49 k-points, light settings) to 24 s (25 k-points, spin-polarised) on 4 vCPUs (Intel Xeon), summing to 60 s.", "Our DFT code, r²SCAN+rVV10 relaxation, 2 runs (12 atoms): 16 s (243 k-points, 6 steps) and 18 s (100 k-points, 7 steps) on 16 vCPUs (Intel Xeon).", "Our DFT code, r²SCAN+rVV10 single point with band energies (12 atoms, 100 k-points, bands at 60 k-points): 21 s on 16 vCPUs (Intel Xeon).", "Our DFT code, r²SCAN+rVV10 single point with density of states (12 atoms, 49 k-points, 392-point k-mesh for the density of states): 9 s on 16 vCPUs (Intel Xeon).", "Our DFT code, r²SCAN+rVV10+SOC single point with density of states (12 atoms, 49 k-points, 392-point k-mesh for the density of states): 26 s on 16 vCPUs (Intel Xeon).", "Together these used 30 vCPU-minutes."]}}